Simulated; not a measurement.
{"material": "amorphous TiO₂ on monolayer WSe₂", "family": "amorphous insulators on monolayer channels", "design": {"channel": "WSe2", "host": "Ti", "guest": null, "share": 0.5, "nitrogen": 0}, "what": "one periodic stack of amorphous TiO₂ and monolayer WSe₂, with two interfaces", "formula": "Ti41W12H8O86Se24", "method": "A stack is periodic, with one perfect trigonal prismatic sheet of 12 formula units between the two faces of a film of the insulator. The film was melted and quenched alone by the learned potential PET-MAD, with every mass set to 25 u, and four hydrogens on each face, which extra anions balance (two H₂O in an oxide). Restraints kept it within 21 Å, the anions apart, and each hydrogen on an anion near its face. That potential, with D3's dispersion, laid the sheet on the film and set the stack's height. Then r²SCAN+rVV10 relaxed its atoms for up to about eight steps at Γ, and r²SCAN at one other k-point lined up the sheet and the film's middle by the potentials at their atoms. The insulator's edges are medians over 6 cells of the glass alone, which PET-MAD quenched and r²SCAN relaxed. They are from PBE0 with 1/ε∞ of exact exchange, in one snapshot of PET-MAD's zero-point and 300 K vibrations. The sheet is cut from the 2H crystal, as r²SCAN+rVV10 relaxes that. Its edges are the free sheet's in HSE06, each moved as spin–orbit coupling moves r²SCAN's. The code is our DFT code, but for the crystal, the spin–orbit shifts and the glass's ε∞, which are VASP's.", "check_against_measurements": {"summary": "This method failed its check, against 20 barriers for holes by photoemission on MoS₂ and WS₂ of one or more layers. A change of insulator was 1.31 eV off (root mean square), where 0.5 was allowed and predicting no change gives 1.28. The values were 1.0 eV off, and the worst, one each of TiO₂ and ZnO, 2.5 eV. Three changes of channel on silica were 0.95 eV off, against 0.57. Six conduction edges by internal photoemission were from 0.4 eV too low to 1.4 eV too high. These figures are from before hydrogen was tethered to the anions in the melt. The channel's gap, which the barrier for electrons subtracts, is unchecked, as are the density, the permittivity and the bonds.", "properties": {}}, "caveats": ["The barriers rest on the dipoles of the film's faces, which the potential and the assumed amount of hydrogen set, and the standard errors leave that out. The potential feels no long-range field, and nothing keeps a film unpolarised. So a stack's barriers are for the film's middle, between faces whose own can differ by 2 eV. An insulator that is grown on a sheet may meet it quite differently, and its screening of the sheet's gap isn't included.", "A stack has a gap if r²SCAN gives it over 0.3 eV at its one k-point. The others are averaged in, and the mean is unsound if they are the majority.", "By our own rule, a cell is partly crystallised if its cations' strongest Bragg peak is over half a perfect crystal's. Glassy ones have 0.15 to 0.4 of it, and some lie between.", "The hybrid's gaps of these glasses can miss those of real films by about 2 eV either way. Silica's is 9.9 eV against a measured 8.9 (Afanas'ev and Stesmans, 2000).", "The quick quench leaves defects in some films, such as molecules of water, or silicon with under four anions."], "this_stack": {"electron_barrier_ev": -0.38, "hole_barrier_ev": 3.277, "r2scan_gap_at_one_k_point_ev": 1.074}, "mean_of_all_stacks": {"electron_barrier_ev": -0.404, "hole_barrier_ev": 3.302, "percent_with_a_gap": 100.0}, "partly_crystallised": false, "strongest_bragg_peak_of_the_cations": 0.265, "closest_pair_across_without_hydrogen": {"atoms": "Se–O", "angstrom": 3.07}, "hydrogens_on_no_anion": 0, "oxygens_with_two_or_more_hydrogens": 0, "quench_ps": 14.4, "structure_from_learned_potential": {"lattice_angstrom": [[11.424, 0.0, 0.0], [-5.712, 9.894, 0.0], [0.0, 0.0, 24.439]], "sites_fractional": [["W", 0.1542, 0.6868, 0.0655], ["Se", 0.8231, 0.3545, 0.9986], ["Se", 0.8224, 0.3541, 0.1344], ["W", 0.3222, 0.0227, 0.0651], ["Se", 0.9878, 0.687, 0.998], ["Se", 0.9892, 0.6873, 0.1343], ["W", 0.1554, 0.1873, 0.0669], ["Se", 0.822, 0.8541, 0.9986], ["Se", 0.8226, 0.8536, 0.1353], ["W", 0.3227, 0.5211, 0.0664], ["Se", 0.9879, 0.1863, 0.9994], ["Se", 0.9895, 0.1882, 0.1352], ["W", 0.4898, 0.8549, 0.0661], ["Se", 0.156, 0.5203, 0.9985], ["Se", 0.1562, 0.522, 0.1343], ["W", 0.4894, 0.3543, 0.0665], ["Se", 0.1545, 0.0212, 0.998], ["Se", 0.1561, 0.0209, 0.1342], ["W", 0.6562, 0.6876, 0.0669], ["Se", 0.3223, 0.3538, 0.9988], ["Se", 0.3226, 0.3547, 0.1346], ["W", 0.8221, 0.0199, 0.0673], ["Se", 0.4902, 0.6884, 0.999], ["Se", 0.4885, 0.688, 0.1341], ["W", 0.6559, 0.1876, 0.0664], ["Se", 0.3229, 0.8543, 0.9977], ["Se", 0.3199, 0.8552, 0.1316], ["W", 0.822, 0.5207, 0.0666], ["Se", 0.4906, 0.189, 0.9978], ["Se", 0.4884, 0.1871, 0.1341], ["W", 0.9884, 0.8538, 0.0665], ["Se", 0.6556, 0.521, 0.9984], ["Se", 0.6556, 0.5204, 0.1349], ["W", 0.9891, 0.3543, 0.0668], ["Se", 0.6568, 0.0209, 0.9985], ["Se", 0.6549, 0.0208, 0.1348], ["Ti", 0.3661, 0.4579, 0.724], ["Ti", 0.0822, 0.3205, 0.5312], ["O", 0.557, 0.5298, 0.7333], ["Ti", 0.2433, 0.5217, 0.41], ["O", 0.5408, 0.3789, 0.8293], ["O", 0.2575, 0.1882, 0.305], ["O", 0.0152, 0.6201, 0.7529], ["Ti", 0.1304, 0.1271, 0.6905], ["O", 0.9237, 0.5047, 0.6033], ["Ti", 0.1428, 0.058, 0.5437], ["O", 0.5298, 0.338, 0.6266], ["Ti", 0.943, 0.8467, 0.6128], ["O", 0.1673, 0.9948, 0.7219], ["Ti", 0.2553, 0.6366, 0.5253], ["O", 0.4563, 0.948, 0.5413], ["Ti", 0.7364, 0.9354, 0.415], ["O", 0.9374, 0.6207, 0.3564], ["O", 0.9954, 0.11, 0.7505], ["O", 0.3789, 0.4962, 0.6439], ["O", 0.3288, 0.6045, 0.7238], ["O", 0.947, 0.9568, 0.5543], ["O", 0.5845, 0.4523, 0.4464], ["O", 0.8763, 0.7533, 0.7548], ["Ti", 0.4356, 0.8266, 0.3972], ["Ti", 0.3039, 0.3055, 0.3604], ["O", 0.2638, 0.6481, 0.8278], ["O", 0.105, 0.5494, 0.3867], ["O", 0.48, 0.774, 0.65], ["O", 0.75, 0.0461, 0.6762], ["O", 0.3744, 0.641, 0.3595], ["O", 0.138, 0.6459, 0.2794], ["Ti", 0.2515, 0.4806, 0.8443], ["O", 0.1443, 0.3092, 0.6963], ["O", 0.5345, 0.0288, 0.7283], ["O", 0.6015, 0.8291, 0.368], ["Ti", 0.0051, 0.2951, 0.739], ["O", 0.9515, 0.2364, 0.5858], ["O", 0.6609, 0.2239, 0.4363], ["Ti", 0.966, 0.5404, 0.6809], ["Ti", 0.9869, 0.4941, 0.3071], ["O", 0.8642, 0.8828, 0.4063], ["O", 0.1561, 0.8047, 0.426], ["O", 0.1938, 0.9275, 0.2635], ["O", 0.8102, 0.1669, 0.7679], ["Ti", 0.7025, 0.3941, 0.6221], ["Ti", 0.5173, 0.0863, 0.4873], ["O", 0.7009, 0.2301, 0.6345], ["Ti", 0.8609, 0.7322, 0.3674], ["O", 0.3263, 0.704, 0.4489], ["Ti", 0.6727, 0.3781, 0.4751], ["O", 0.1216, 0.3502, 0.8877], ["O", 0.5103, 0.2403, 0.5042], ["O", 0.9237, 0.8345, 0.2981], ["O", 0.2029, 0.5002, 0.5792], ["O", 0.6969, 0.9378, 0.5849], ["O", 0.2881, 0.0317, 0.5195], ["Ti", 0.9162, 0.5732, 0.5378], ["O", 0.8593, 0.4818, 0.2594], ["O", 0.2629, 0.7427, 0.5913], ["O", 0.6975, 0.1341, 0.5294], ["O", 0.4357, 0.4505, 0.3254], ["O", 0.1442, 0.5915, 0.6753], ["O", 0.7472, 0.7474, 0.6419], ["O", 0.1516, 0.334, 0.3666], ["O", 0.3539, 0.4388, 0.429], ["O", 0.401, 0.9986, 0.431], ["O", 0.8683, 0.4572, 0.4655], ["Ti", 0.306, 0.6198, 0.6414], ["Ti", 0.8897, 0.8393, 0.4862], ["O", 0.4088, 0.8321, 0.2368], ["O", 0.8892, 0.6967, 0.4459], ["O", 0.449, 0.7085, 0.5374], ["Ti", 0.497, 0.3076, 0.7615], ["O", 0.4049, 0.3914, 0.5447], ["Ti", 0.2294, 0.9882, 0.4334], ["Ti", 0.8125, 0.0024, 0.7591], ["Ti", 0.729, 0.6608, 0.7103], ["O", 0.1332, 0.9737, 0.3694], ["Ti", 0.9849, 0.2332, 0.33], ["O", 0.7725, 0.5274, 0.6773], ["Ti", 0.0254, 0.6342, 0.4251], ["O", 0.5808, 0.9432, 0.4513], ["O", 0.888, 0.7175, 0.5489], ["O", 0.0036, 0.743, 0.6648], ["O", 0.9082, 0.3618, 0.6998], ["Ti", 0.2983, 0.9191, 0.5844], ["Ti", 0.1142, 0.0131, 0.3022], ["O", 0.6411, 0.298, 0.7349], ["O", 0.9556, 0.2658, 0.4779], ["O", 0.3955, 0.1295, 0.7742], ["O", 0.8318, 0.1115, 0.3902], ["Ti", 0.5264, 0.6344, 0.3303], ["Ti", 0.0498, 0.8022, 0.7327], ["Ti", 0.2653, 0.8196, 0.2791], ["O", 0.6903, 0.645, 0.3513], ["O", 0.1595, 0.2201, 0.5159], ["O", 0.9803, 0.9893, 0.659], ["Ti", 0.359, 0.9969, 0.7245], ["O", 0.0718, 0.9656, 0.4739], ["O", 0.3587, 0.8686, 0.3427], ["Ti", 0.8394, 0.2675, 0.4285], ["O", 0.126, 0.9119, 0.592], ["Ti", 0.1959, 0.6347, 0.7605], ["O", 0.3539, 0.2878, 0.7061], ["O", 0.3631, 0.0021, 0.6473], ["O", 0.1815, 0.4752, 0.4826], ["O", 0.4013, 0.5465, 0.8893], ["O", 0.3215, 0.2002, 0.4206], ["O", 0.8928, 0.3434, 0.3628], ["O", 0.0104, 0.356, 0.2774], ["O", 0.3165, 0.4075, 0.7946], ["Ti", 0.5796, 0.8742, 0.5254], ["Ti", 0.7725, 0.1337, 0.5933], ["Ti", 0.6941, 0.1781, 0.7139], ["O", 0.0961, 0.4348, 0.7832], ["O", 0.2149, 0.174, 0.6158], ["O", 0.2419, 0.823, 0.7486], ["Ti", 0.375, 0.3426, 0.6152], ["O", 0.6962, 0.825, 0.7296], ["Ti", 0.6575, 0.8579, 0.6574], ["O", 0.9957, 0.0978, 0.2998], ["O", 0.7855, 0.9538, 0.8302], ["O", 0.729, 0.8573, 0.4875], ["O", 0.7205, 0.4462, 0.5474], ["O", 0.0873, 0.6426, 0.5077], ["Ti", 0.408, 0.3466, 0.4726], ["O", 0.5493, 0.6986, 0.2622], ["H", 0.8566, 0.8548, 0.2844], ["H", 0.8443, 0.5575, 0.2571], ["H", 0.4827, 0.9196, 0.2269], ["H", 0.4977, 0.7421, 0.2507], ["H", 0.4958, 0.4224, 0.846], ["H", 0.4776, 0.6332, 0.8802], ["H", 0.823, 0.0242, 0.8574], ["H", 0.1474, 0.2983, 0.9108]]}, "structure_after_r2scan": {"lattice_angstrom": [[11.424, 0.0, 0.0], [-5.712, 9.894, 0.0], [0.0, 0.0, 24.439]], "sites_fractional": [["W", 0.0913, 0.6811, 0.0722], ["Se", 0.7591, 0.3497, 0.0035], ["Se", 0.7585, 0.3486, 0.1405], ["W", 0.2587, 0.0156, 0.0728], ["Se", 0.9252, 0.6823, 0.0041], ["Se", 0.9254, 0.6815, 0.1411], ["W", 0.0917, 0.1816, 0.0732], ["Se", 0.7593, 0.8482, 0.0041], ["Se", 0.7585, 0.8485, 0.141], ["W", 0.2577, 0.5147, 0.072], ["Se", 0.9261, 0.1819, 0.004], ["Se", 0.9251, 0.1825, 0.1411], ["W", 0.4254, 0.8489, 0.0721], ["Se", 0.0917, 0.5152, 0.0035], ["Se", 0.0914, 0.5146, 0.1407], ["W", 0.4255, 0.3484, 0.0727], ["Se", 0.0919, 0.0154, 0.0046], ["Se", 0.092, 0.0153, 0.1416], ["W", 0.5922, 0.6816, 0.0724], ["Se", 0.258, 0.3472, 0.0048], ["Se", 0.2589, 0.3493, 0.1412], ["W", 0.7602, 0.0155, 0.0721], ["Se", 0.4255, 0.6829, 0.0044], ["Se", 0.4242, 0.6808, 0.1397], ["W", 0.5922, 0.1836, 0.0717], ["Se", 0.2583, 0.8489, 0.0041], ["Se", 0.2581, 0.8474, 0.1401], ["W", 0.7587, 0.5154, 0.0724], ["Se", 0.4244, 0.182, 0.0039], ["Se", 0.4259, 0.1822, 0.141], ["W", 0.9255, 0.8485, 0.0728], ["Se", 0.5918, 0.5148, 0.0041], ["Se", 0.5922, 0.5154, 0.1411], ["W", 0.9252, 0.3487, 0.0722], ["Se", 0.5928, 0.0159, 0.0038], ["Se", 0.594, 0.0178, 0.139], ["Ti", 0.4138, 0.4862, 0.7268], ["Ti", 0.0998, 0.3317, 0.532], ["O", 0.5976, 0.5644, 0.7341], ["Ti", 0.2615, 0.5259, 0.4095], ["O", 0.5586, 0.3692, 0.8248], ["O", 0.2819, 0.196, 0.307], ["O", 0.0281, 0.6132, 0.7511], ["Ti", 0.1287, 0.1116, 0.6867], ["O", 0.9384, 0.5027, 0.6039], ["Ti", 0.1556, 0.0612, 0.5433], ["O", 0.5437, 0.3376, 0.6243], ["Ti", 0.9532, 0.8385, 0.6074], ["O", 0.1818, 0.9866, 0.7159], ["Ti", 0.2809, 0.6471, 0.5235], ["O", 0.4568, 0.9432, 0.5317], ["Ti", 0.7513, 0.9415, 0.409], ["O", 0.9696, 0.6396, 0.3543], ["O", 0.0175, 0.1026, 0.755], ["O", 0.3887, 0.4934, 0.6467], ["O", 0.35, 0.6136, 0.7235], ["O", 0.958, 0.9546, 0.5517], ["O", 0.6052, 0.4637, 0.448], ["O", 0.9037, 0.765, 0.7573], ["Ti", 0.4528, 0.8146, 0.3893], ["Ti", 0.3262, 0.3152, 0.3612], ["O", 0.2635, 0.6332, 0.8283], ["O", 0.1271, 0.5605, 0.3844], ["O", 0.5054, 0.7695, 0.6496], ["O", 0.7636, 0.0548, 0.6649], ["O", 0.3968, 0.6384, 0.3568], ["O", 0.1608, 0.6603, 0.2753], ["Ti", 0.2523, 0.4655, 0.8439], ["O", 0.1296, 0.281, 0.6861], ["O", 0.5463, 0.0151, 0.7234], ["O", 0.6246, 0.8307, 0.36], ["Ti", 0.0134, 0.2775, 0.7361], ["O", 0.9637, 0.2402, 0.5834], ["O", 0.6862, 0.235, 0.4362], ["Ti", 0.9763, 0.5257, 0.6816], ["Ti", 0.0146, 0.5086, 0.3055], ["O", 0.8837, 0.8957, 0.4017], ["O", 0.1789, 0.8153, 0.4309], ["O", 0.2265, 0.9481, 0.2622], ["O", 0.818, 0.1456, 0.7651], ["Ti", 0.7153, 0.3875, 0.6211], ["Ti", 0.5321, 0.0912, 0.4813], ["O", 0.7102, 0.2242, 0.6278], ["Ti", 0.8954, 0.7557, 0.3609], ["O", 0.3439, 0.7073, 0.4453], ["Ti", 0.6929, 0.3863, 0.4744], ["O", 0.1115, 0.3205, 0.8777], ["O", 0.5282, 0.2458, 0.502], ["O", 0.9517, 0.8491, 0.2904], ["O", 0.2251, 0.5061, 0.5779], ["O", 0.7144, 0.9295, 0.5813], ["O", 0.2976, 0.0384, 0.5184], ["Ti", 0.9377, 0.575, 0.5377], ["O", 0.8729, 0.4804, 0.2634], ["O", 0.2864, 0.7473, 0.5928], ["O", 0.7011, 0.1052, 0.5245], ["O", 0.4691, 0.4546, 0.3282], ["O", 0.1547, 0.5788, 0.6739], ["O", 0.7654, 0.7457, 0.6415], ["O", 0.1737, 0.3439, 0.3659], ["O", 0.3746, 0.4491, 0.4302], ["O", 0.4193, 0.0329, 0.4251], ["O", 0.8911, 0.4782, 0.4643], ["Ti", 0.3221, 0.6217, 0.6411], ["Ti", 0.9071, 0.8489, 0.4806], ["O", 0.4411, 0.8475, 0.241], ["O", 0.9139, 0.7146, 0.4403], ["O", 0.47, 0.7203, 0.5335], ["Ti", 0.5056, 0.2893, 0.7589], ["O", 0.4152, 0.3914, 0.5459], ["Ti", 0.2418, 0.9954, 0.4304], ["Ti", 0.8393, 0.9945, 0.7737], ["Ti", 0.7686, 0.6638, 0.7078], ["O", 0.1386, 0.9671, 0.3661], ["Ti", 0.0099, 0.2468, 0.3262], ["O", 0.7867, 0.5175, 0.6794], ["Ti", 0.0453, 0.6438, 0.4233], ["O", 0.59, 0.9437, 0.4418], ["O", 0.9005, 0.7152, 0.5453], ["O", 0.0036, 0.7374, 0.6644], ["O", 0.9118, 0.3473, 0.6995], ["Ti", 0.3118, 0.9197, 0.5802], ["Ti", 0.1381, 0.025, 0.2987], ["O", 0.6456, 0.282, 0.7268], ["O", 0.9714, 0.2815, 0.4775], ["O", 0.4038, 0.1126, 0.7719], ["O", 0.8526, 0.12, 0.3865], ["Ti", 0.554, 0.6383, 0.3259], ["Ti", 0.0686, 0.7994, 0.7308], ["Ti", 0.2898, 0.8331, 0.2757], ["O", 0.7256, 0.6595, 0.3433], ["O", 0.1679, 0.2241, 0.5185], ["O", 0.9829, 0.9855, 0.655], ["Ti", 0.3723, 0.9877, 0.7191], ["O", 0.0862, 0.9796, 0.4711], ["O", 0.3656, 0.8659, 0.3443], ["Ti", 0.8606, 0.2707, 0.424], ["O", 0.1371, 0.9085, 0.5904], ["Ti", 0.2077, 0.6255, 0.76], ["O", 0.3883, 0.3098, 0.7078], ["O", 0.3824, 0.0061, 0.6419], ["O", 0.2005, 0.4838, 0.4819], ["O", 0.3825, 0.5229, 0.8965], ["O", 0.3329, 0.211, 0.4216], ["O", 0.9175, 0.3551, 0.3601], ["O", 0.0445, 0.3745, 0.2757], ["O", 0.3447, 0.4222, 0.7935], ["Ti", 0.6037, 0.8889, 0.5203], ["Ti", 0.7867, 0.1271, 0.5905], ["Ti", 0.7058, 0.1636, 0.7093], ["O", 0.1122, 0.4245, 0.7766], ["O", 0.2336, 0.1697, 0.6164], ["O", 0.2566, 0.815, 0.7436], ["Ti", 0.3877, 0.3417, 0.6171], ["O", 0.7297, 0.8508, 0.73], ["Ti", 0.6818, 0.8618, 0.6562], ["O", 0.023, 0.1133, 0.2961], ["O", 0.8197, 0.9502, 0.8449], ["O", 0.7445, 0.8666, 0.4811], ["O", 0.7397, 0.4429, 0.5472], ["O", 0.1102, 0.6526, 0.5098], ["Ti", 0.4277, 0.355, 0.4737], ["O", 0.5579, 0.6897, 0.2571], ["H", 0.8821, 0.8488, 0.2679], ["H", 0.8199, 0.5236, 0.2691], ["H", 0.5102, 0.9306, 0.2244], ["H", 0.5153, 0.7447, 0.2481], ["H", 0.5173, 0.4121, 0.8448], ["H", 0.4551, 0.6144, 0.9013], ["H", 0.8689, 0.0119, 0.8743], ["H", 0.1311, 0.2958, 0.9131]]}, "definitions": "The barrier for holes is the channel's valence edge less the insulator's, and that for electrons is the insulator's conduction edge less the channel's. By our own rule, the glass's valence edge passes over one filled level for every 20 anions, which in oxides usually puts it 0.2 to 0.7 eV under the highest, and with nitrogen can put it further. Its conduction edge passes over up to as many empty levels that are spread over fewer than ten atoms.", "run_times": ["r²SCAN and HSE06 on the channel in our DFT code, 2 runs (3 to 12 atoms): 24 to 45 s each on 16 vCPUs (AMD EPYC, Intel Xeon).", "melt, quench and vibrations of the glass with PET-MAD, 6 runs (105 atoms): 1,273 to 3,228 s each on 4 vCPUs (AMD EPYC, Intel Xeon).", "r²SCAN relaxation of the glass in our DFT code, 6 runs (105 atoms): 143 to 1,404 s each on 16 vCPUs (AMD EPYC, Intel Xeon).", "levels of the glass in our DFT code, once with HSE06 and twice with dielectric-dependent PBE0, 6 runs (105 atoms): 282 to 732 s each on 16 vCPUs (AMD EPYC).", "melt and quench of the film with PET-MAD, 16 runs (135 atoms): 877 to 2,241 s each on 4 vCPUs (AMD EPYC, Intel Xeon).", "relaxation of the sheet on the film with PET-MAD and D3, 16 runs (171 atoms): 391 to 597 s each on 4 vCPUs (AMD EPYC, Intel Xeon).", "r²SCAN+rVV10 relaxation of the stack in our DFT code, 16 runs (171 atoms): 78 to 307 s each on 16 vCPUs (AMD EPYC, Intel Xeon)."]}